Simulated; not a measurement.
{"formula": "CsTi3Si2O(PO4)6", "space_group": "C2/c", "property": "magnetic ground state among collinear orders", "method": {"name": "r²SCAN+U (U = 1.4 eV on Ti)", "program": "dft", "known_error": "On oxides and halides with a U in our tests, it told rightly whether a magnet has a net moment or is an antiferromagnet in 158 of 184, missed measured ordered moments by 0.3 μB on average, and gave an order to 10 of 11 that really have none. Its competing phases and elements may have used any of our builds. Put on one zero, their energies agreed within 0.13 meV per atom in nine of ten, but about one magnetic run in fifty ended in another state."}, "notes": ["The moments are spins alone, and a site's is that within a sphere whose radius is about 0.4 of its atom's shortest bond.", "A label such as Ti1 counts that element's sites, in the structure's order.", "A U can give moments to a compound with one d electron that really has none, as it does the metal SrVO₃, and VO₂, whose ions really pair.", "With a U, an order of the d orbitals can distort a crystal far more than it really does."], "caution": "Some of these results are doubtful; see the notes after them.", "values": {"magnetic_order": "ferromagnetic", "kind_of_order_is_decided_in_this_method": false, "net_moment_μB_per_formula_unit": 1.0, "magnetisation_T": 0.023, "site_moments_μB": {"Ti1": 0.71}, "list_of_orders": [{"order": "spins opposed in 2/3 of the Ti–Ti pairs at 8.22 Å and half at 10.00 Å", "energy_meV_per_magnetic_atom": -2.6}, {"order": "spins opposed in 2/3 of the Ti–Ti pairs at 8.22 Å and 1/3 at 10.00 Å", "energy_meV_per_magnetic_atom": -2.6}, {"order": "spins opposed in 2/3 of the Ti–Ti pairs at 8.22 Å and 2/3 at 10.00 Å", "energy_meV_per_magnetic_atom": -2.6}, {"order": "parallel spins", "energy_meV_per_magnetic_atom": 0}]}, "structure": {"cell": {"a": 8.218, "b": 14.246, "c": 17.65, "beta": 90.5}, "sites": [["Cs", "4e", 0, 0.3358, 0.25], ["Ti", "4e", 0, 0.6657, 0.25], ["Ti", "8f", 0.0004, 0.3332, 0.4808], ["Si", "8f", 0.0014, 0.0002, 0.5898], ["P", "8f", 0.1424, 0.4757, 0.6086], ["P", "8f", 0.1447, 0.1919, 0.6088], ["P", "8f", 0.2173, 0.1673, 0.1083], ["O", "4a", 0, 0, 0], ["O", "8f", 0.026, 0.2224, 0.5463], ["O", "8f", 0.0384, 0.4411, 0.0826], ["O", "8f", 0.0683, 0.0991, 0.122], ["O", "8f", 0.0861, 0.4412, 0.6841], ["O", "8f", 0.1177, 0.0829, 0.6218], ["O", "8f", 0.1213, 0.2377, 0.6841], ["O", "8f", 0.1445, 0.2612, 0.0839], ["O", "8f", 0.1542, 0.4014, 0.5464], ["O", "8f", 0.1789, 0.298, 0.417], ["O", "8f", 0.1791, 0.3758, 0.9539], ["O", "8f", 0.1801, 0.0163, 0.878], ["O", "8f", 0.1988, 0.3229, 0.8161]], "relaxed_in": "r²SCAN+U (U = 1.4 eV on Ti)", "starting_structure": "a measured one from the Crystallography Open Database"}, "ground_state": {"method": "r²SCAN+U", "program": "dft", "energy_above_hull_meV_per_atom": 0}, "notes_on_the_results": {"notes": ["By their coarse meshes of k-points, the list's energies can be several meV off.", "The crystal's relaxation began in space group P-31c with 74 atoms in the primitive cell, and didn't keep that symmetry.", "The magnetic order is undecided, since the lowest states are too close to rank with confidence. One of them has opposed spins and no net moment, and the values are for another.", "This is the lowest state found from seven collinear starts. The list's distances and energies, per magnetic atom, are from rougher runs with fewer k-points, on the structure to which parallel spins first relaxed. With the two compared states relaxed and with the full k-points, the best other state lies within 0.1 meV per magnetic atom of it. The list leaves out further states, from +0.1 up. The atoms that count as magnetic here are 1/3 of the Ti.", "Parallel spins gain 11.4 meV per magnetic atom by a distortion that changes the crystal's symmetry, to which an opposed order led, and the comparison allows for that.", "The electrons with a U may settle in several states, and this is the lowest that a search found in this cell. The orbitals with a U have less symmetry than the starting structure, and the atoms were free to follow."]}}